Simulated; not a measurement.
{"formula": "NaUCl5", "space_group": "C2/c", "property": "magnetic ordering temperature, exchange couplings and magnons", "method": {"name": "r²SCAN+U (U = 1 eV on uranium) fit to collinear orders' energies, with a classical Monte Carlo", "program": "The DFT code and UppASD 6.0.2", "known_error": "Our tests had too few crystals with such spins to give its error."}, "notes": ["These values belong to the calculated collinear order, which may well not be the real one, and another order would have others.", "The couplings are from the energies of collinear orders, with the relaxed crystal held. 13 runs were made, in cells of up to 28 atoms. The k-meshes have 12 to 30 points.", "The Curie–Weiss temperature is much rougher than an ordering temperature, and can have the wrong sign where couplings compete.", "With the same couplings, quantum spins S would have mean-field and Curie–Weiss temperatures (S + 1)/S times as large as these classical ones.", "With a U the couplings and magnons may still be too strong. Classical spins order too low, which can hide that in the temperature.", "The remaining notes are on the crystal's structure and ground state.", "The ground state's moments on uranium are the spins alone, without the orbital moments that spin–orbit coupling brings. The real moments on uranium, and their order, may be quite different, or they may vanish.", "In our tests on UO₂, CeO₂ and CeF₃, the gap in r²SCAN+U was about 1 to 3 eV too narrow (against the measured gaps in Chen and Kaltsoyannis, J. Phys. Chem. C 126, 11426, 2022; Lukens et al., Chemical Science, 2023; and Itoh et al., Journal of Luminescence, 2009).", "With spin–orbit coupling a gap in r²SCAN+U is usually too narrow, so it needn't be nearer the real one than the gap without.", "r²SCAN+U can choose the wrong magnetic order, or give one to a crystal that really has none."], "caution": "The crystal's structure or ground state is in some doubt; see the notes after the results.", "structure": {"cell": {"a": 11.656, "b": 8.191, "c": 10.392, "beta": 116.49}, "sites": [["Na", "4e", 0, 0.475, 0.25], ["U", "4a", 0, 0, 0], ["Cl", "4e", 0, 0.115, 0.25], ["Cl", "8f", 0.0624, 0.296, 0.9681], ["Cl", "8f", 0.2377, 0.0793, 0.643]], "relaxed_in": "r²SCAN+U (U = 1 eV on uranium)", "starting_structure": "a calculated one from the Alexandria database"}, "values": {"neel_temperature_K": null}, "ground_state": {"method": "r²SCAN+U", "program": "dft", "energy_above_hull_meV_per_atom": 38, "magnetic_order": "antiferromagnetic", "kind_of_order_is_decided_in_this_method": false}, "notes_on_the_results": {"notes": ["Because of the f moments of U, none of the figures below is given as a value.", "They are fitted to E = −Σ J e·e over pairs of unit vectors, so a positive J favours parallel spins. There are 5 couplings, out to 8.2 Å, which take in those of longer bonds. Of the couplings, 1 is too small to tell from none, and taken as none. The fit misses the energies by 0.00 meV per spin, where those energies span 0.25 meV per spin. The spins are U 2.0 μB, by the orders' net moments. Spin–orbit coupling is left out, and the functional describes the f moments of U badly, so what follows may be far from the truth.", "The chief couplings in meV, each with the first atom's number of such neighbours and how their spins lie: U–U −0.10 (2 at 5.20 Å, opposed), +0.01 (4 at 7.12 Å, parallel), +0.01 (2 at 8.19 Å, parallel).", "All of one atom's couplings add up to: U +0.26 meV. In such a sum each counts as positive where it favours this order. In the model, parallel spins lie 0.20 meV per spin above this order, with the structure held.", "In the model this order is stable against every small turn, so no spiral, canting or other order lies lower.", "In a classical Monte Carlo (UppASD) it orders at 0.58 K, against 1.0 K in mean field. The Curie–Weiss temperature is −0.54 K for these classical spins.", "Magnons, by UppASD's linear spin-wave theory without anisotropy: their band is 0.30 meV wide, and long waves travel at 0.16 km/s in the fastest direction and 0.08 in the slowest.", "The remaining notes are on the crystal's structure and ground state.", "The magnetic order is undecided, since the lowest states are too close to rank with confidence.", "The gap depends on the order: in r²SCAN+U and on the same k-points, another state, with a net moment of 2.0 μB per formula unit, has a gap that is 0.14 eV narrower."]}, "run_times": {"this_property": ["r²SCAN+U single point, 12 runs (spin-polarised): from 24 s to 2.2 min (both of those: 28 atoms, 12 k-points) on 16 vCPUs, summing to 16 min.", "r²SCAN+U single point (14 atoms, 30 k-points, spin-polarised): 1.7 min on 4 vCPUs (Intel Xeon).", "UppASD, classical Heisenberg Monte Carlo temperature scan with the model's ground state and spin waves (2 spins and 8 couplings per cell, supercells of some thousands of spins): 22 s on 16 vCPUs (AMD EPYC).", "Together these used 4.4 vCPU-hours."]}}